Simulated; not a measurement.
{"formula": "VO2Te", "space_group": "C2/m", "property": "relaxed structure and formation energy", "method": {"name": "r²SCAN+U+rVV10 (U = 1 eV on V)", "program": "dft", "known_error": "On oxides and halides with a U in our tests, it missed measured formation enthalpies by 0.03 eV per atom and volumes by 2% on average. Its competing phases and elements may have used any of our builds. Put on one zero, their energies agreed within 0.13 meV per atom in nine of ten, but about one magnetic run in fifty ended in another state."}, "notes": ["A learned potential took the relaxation's first steps, and DFT finished it. No distortion of lower symmetry was looked for, except any that an order of spins or orbitals brings, so the crystal may be unstable against one.", "The values with spin–orbit coupling rest on a further run, with no atom moved and the spins started along c. All the others leave it out.", "The hull is built from a list of measured and predicted phases of these elements, in the same method. Most of those were relaxed by a learned potential and then loosely by DFT, which in a few left the potential's cell as it was.", "The energies of the metals with a U, and of O₂, F₂ and Cl₂, each have a shift that is fitted to measured formation enthalpies.", "The states at the Fermi level are averaged over about 0.1 eV.", "Our list of phases has no other structure of this formula, so none was compared.", "r²SCAN+U+rVV10 can choose the wrong magnetic order, or give one to a crystal that really has none.", "A U can give moments to a compound with one d electron that really has none, as it does the metal SrVO₃, and VO₂, whose ions really pair.", "With a U, an order of the d orbitals can distort a crystal far more than it really does."], "caution": "Some of these results are doubtful; see the notes after them.", "structure": {"cell": {"a": 4.973, "b": 3.13, "c": 8.602, "beta": 106.71}, "sites": [["V", "2a", 0, 0, 0], ["O", "4i", 0.2698, 0, 0.8871], ["Te", "2d", 0, 0.5, 0.5]], "relaxed_in": "r²SCAN+U+rVV10 (U = 1 eV on V)", "before_relaxation": {"source": "a calculated one from the Alexandria database", "space_group": "R-3m", "cell": {"a": 3.045, "c": 28.909}, "sites": [["V", "3a", 0, 0, 0], ["O", "6c", 0, 0, 0.3657], ["Te", "3b", 0, 0, 0.5]]}}, "values": {"formation_energy_eV_per_atom": -1.552, "energy_above_hull_meV_per_atom": 303, "band_gap_eV": 0.0, "states_at_fermi_level_per_eV_per_atom": 0.3, "unenhanced_sommerfeld_coefficient_mJ_per_K2_per_mol_of_atoms": 0.7, "density_g_per_cm3": 5.45, "volume_Å3_per_atom": 16.03, "magnetic_order": "ferromagnetic", "kind_of_order_is_decided_in_this_method": false, "net_moment_μB_per_formula_unit": 1.09, "formation_energy_with_spin_orbit_eV_per_atom": -1.556, "band_gap_with_spin_orbit_eV": 0.0, "states_at_fermi_level_with_spin_orbit_per_eV_per_atom": 0.31, "dimensions_of_bonding": 2, "is_polar": false, "nearest_neighbours_Å": {"V–O": 1.87, "Te–Te": 2.94}, "neighbours": {"V": "6 O (2 at 1.87 and 4 at 2.02 Å) [VO₆ octahedron, angles 78 to 102°]", "O": "3 V (1 at 1.87 and 2 at 2.02 Å)", "Te": "6 Te (4 at 2.94 and 2 at 3.13 Å)"}, "shortest_distances_of_other_pairs_Å": {"V–V": 2.94}, "lowest_mixture_of_other_formulas": [{"formula": "VO2", "space_group": "P2_1/c", "share_of_atoms": 0.75, "formation_energy_eV_per_atom": -2.473, "structure_is_from": "our own calculations"}, {"formula": "Te", "share_of_atoms": 0.25}], "energy_above_that_mixture_meV_per_atom": 303}, "notes_on_the_results": {"notes": ["Another state ties with parallel spins, which are shown by convention.", "The crystal's relaxation moved far from the starting structure.", "The crystal's relaxation began in space group R-3m with 4 atoms in the primitive cell, and didn't keep that symmetry.", "Through its 6 O, V shares edges with 6 V. That count leaves out Te.", "The strongest bonds, judged by their lengths, form layers, and the shortest contact between those is O–Te at 3.57 Å.", "The formation energy is relative to V's fitted energy, O₂'s fitted energy and trigonal Te.", "The magnetic order is undecided, since the lowest states are too close to rank with confidence.", "Occupations of the d shells' natural orbitals, out of 1 for each spin, with U = 1 eV on V: V, majority 0.97, 0.39, 0.31, 0.27, 0.26 and minority 0.32, 0.26, 0.16, 0.15, 0.09.", "The electrons with a U may settle in several states, and this is the lowest that a search found in this cell. The orbitals with a U have less symmetry than the starting structure, and the atoms were free to follow.", "The crystal comes out as a metal with its U, which suits insulators: a U favours moments, and an order of charges or orbitals that would open a gap can be missed."]}, "run_times": {"relaxation_and_ground_state": ["The learned potential PET-OMat, first guess at the structure, which DFT may not use (4 atoms): 14 s on 4 vCPUs (Intel Xeon).", "r²SCAN+U+rVV10 single point, 18 runs: from 4 s (4 atoms, 128 k-points, spin-polarised) to 15 s (4 atoms, 576 k-points, spin-polarised, light settings) on 4 vCPUs (AMD EPYC), summing to 2.7 min.", "r²SCAN+U+rVV10 single point, 8 runs (spin-polarised, light settings): from 7 s (8 atoms, 270 k-points) to 21 s (8 atoms, 242 k-points) on 16 vCPUs (AMD EPYC), summing to 1.7 min.", "r²SCAN+U+rVV10 search for the lowest filling of the orbitals, 3 runs (4 atoms, spin-polarised, light settings): from 7 s (36 k-points) to 60 s (49 k-points) on 4 vCPUs (AMD EPYC), summing to 1.8 min.", "r²SCAN+U+rVV10 relaxation, 7 runs (spin-polarised): from 34 s (4 atoms, 676 k-points, 16 steps) to 1.8 min (4 atoms, 3,388 k-points, 11 steps) on 16 vCPUs, summing to 6.6 min.", "r²SCAN+U+rVV10 single point (4 atoms, 432 k-points, spin-polarised, light settings): 13 s on 4 vCPUs (AMD EPYC).", "r²SCAN+U+rVV10 single point with band energies (4 atoms, 3,240 k-points, bands at 912 k-points, spin-polarised): 26 s on 16 vCPUs (AMD EPYC).", "r²SCAN+U+rVV10 single point with density of states (4 atoms, 2,400 k-points, spin-polarised): 58 s on 16 vCPUs (AMD EPYC).", "r²SCAN+U+rVV10+SOC single point with density of states (4 atoms, 2,400 k-points): 60 s on 16 vCPUs (AMD EPYC).", "Together these used 3.2 vCPU-hours."]}}